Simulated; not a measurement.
{"property": "core-level binding energies and their shifts (XPS)", "surface": "bare GaN(10-10)", "species": "EtOH (ethanol), after a reaction on the surface. It is split into C2H5O (bonded to the surface's Ga) and H (bonded to the surface's N). Within the adsorbate 1 O–H bond opened.", "structure_from": "r²SCAN+rVV10 in our DFT code relaxed it, after a search with a learned potential. That search was for the whole adsorbate and met this product on the way, so other products may lie lower, and the barrier to it wasn't calculated. In that functional it lies at -2.56 eV from the clean slab and the free adsorbate.", "series": ["Core levels of the products of the adsorption of water and the alcohols, ROH, on bare GaN(10-10), changing the group R", "Core levels of the products of the adsorption of ethyl compounds, EtX, on bare GaN(10-10), changing the head group X", "Core levels of the products of the adsorption of EtOH on the bare nonpolar faces of hexagonal semiconductors, changing the compound", "Core levels of the products of the adsorption of EtOH on GaN(10-10), changing how the surface is ended"], "slab": "The slab was cut from the bulk crystal, with 4 bilayers and a bare, relaxed back. The lowest 2 are held. Here its cell has 48 Ga, 48 N, 2 C, O and 6 H in all, on 0.99 nm², which makes 1.01 of the added species per nm².", "definition": "A binding energy is the energy that takes one electron out of that atom's core shell, with the other electrons relaxed and the nuclei held, as in the main line of an X-ray photoelectron spectrum (XPS). It counts from the clean face's vacuum level, with the substrate's own lines held where they are on the clean face, as spectra are aligned in practice. A measured spectrum counts from the sample's Fermi level, and so lies several eV lower, so it's the distances between the lines here, the substrate's included, that compare with one. A shift is this line less the other, so that a positive one is a higher binding energy. Its initial-state part is the change in the depth of the shell's Kohn–Sham level without a hole, and its final-state part is the rest, which is negative where the hole is better screened. Satellites, multiplets and vibrations are left out.", "method": "Plane-wave PAW DFT in VASP 6.6.1, in r²SCAN, HSE06 and PBEsol, all on that one structure, with a cutoff of 450 eV, real-space projectors, Gaussian smearing of 0.05 eV, the Γ point, and the Coulomb kernel cut off across the vacuum. The PAW files are Ga_d, N_GW, C, O and H. Each energy is the difference of two self-consistent total energies, with and without the hole (ΔSCF). The hole is spherical and has no spin, and the rest of the core is frozen. The runs have no spin. The electron leaves the slab. Our own classical correction turns the thin slab, with a hole in every cell, into a thick solid with one hole. It treats the hole as a charge in a layered dielectric (after Komsa and Pasquarello, Phys. Rev. Lett. 110, 095505, 2013), whose permittivity is the slab's own answer to a field in r²SCAN. With a hole the bands' fillings are held, with few or no empty bands, so VASP's warnings of too few bands and of their order are expected. The energy is minimised until a step gains under 3 meV, or for at most 16 steps (twice, if those still gain over 30), in PBEsol from the ground state's orbitals, and then in each other functional from the last one's. That aims at the state which grows out of the ground state, though where the hole pulls an empty level down, electrons can drift into it. Charges are Bader's, from critic2, and count the hole's own. They're only a rough guide to a shift, since a hole makes its atom's basin swell, and the border between two atoms of one element moves easily. So a species' gain of Bader electrons overstates what the hole draws from the slab, most of all where its atom is bonded to the surface. A bond here is a distance within about 0.4 Å of the sum of two covalent radii.", "scale": "The calculation gives only differences, so each functional is made to match one measured line of each element, which no shift depends on: O 1s at 539.9 eV in H2O gas (as given by Ozaki et al., 2016); C 1s at 290.84 eV in CH4 gas (as given by Wang and Chong, 2025); Ga 2p3/2 at 1116.4 eV from the Fermi level in gallium (as given by the X-Ray Data Booklet), with HSE06 made to match r²SCAN on GaMe3 gas instead; N 1s at 405.52 eV in NH3 gas (as given by Jana and Herbert, 2023). ", "known_errors": "Our lab check was on OH, water and small molecules on oxides, half of them on TiO₂. r²SCAN missed 14 measured shifts between two lines of one element in one sample by 0.30 eV on average, or 11% of their mean size (HSE06 by 0.31 eV and PBEsol by 0.29 eV), and by 1.1 at most, and had the right sign in 14 of the 14 of 0.2 eV or more. It missed 4 distances between lines of unlike elements by 0.34 eV on average, or 0.16% (HSE06 by 0.26 eV and PBEsol by 0.53 eV), and by 0.5 at most. That met our own marks. It had no case like this one, with such a species on this sort of substrate, so these values' errors may be larger. The scale of Ga is set in a metallic crystal, and carries over to other materials less well. On such scales r²SCAN's binding energies of gases were off from measurements by -0.1 to +0.1 eV for Sn, -1.2 to -0.3 eV for Ti, -1.1 to -0.3 eV for Cr, +0.3 to +0.4 eV for Fe and +0.2 to +0.9 eV for Co (at most 0.3%), and no other element was tested. A distance between such a line and another element's has that error too, and shifts between like compounds should be surer. On the molecules by which we chose the PAW files, r²SCAN's shifts differed on average from those of all-electron PySCF, whose whole core relaxes, by 0.03 eV for O (2%; 8 molecules; 0.05 eV in the final-state part alone), 0.05 eV for C (1%; 10 molecules; 0.03 eV in the final-state part alone), 0.04 eV for Ga (2%; 4 molecules; 0.29 eV in the final-state part alone) and 0.04 eV for N (1%; 8 molecules; 0.02 eV in the final-state part alone). In tests on a few insulators and semiconductors, a line moved by 0.03 eV on average and 0.16 at most with the holes twice as far apart, at the same coverage (21 holes, in PBEsol); by 0.03 eV on average and 0.10 at most with a thicker slab (9 holes, in PBEsol); by 0.01 eV on average and 0.08 at most with a finer k-mesh (15 holes, in PBEsol); by 0.03 eV on average and 0.13 at most with a cutoff of 600 eV and exact projectors (9 holes, in r²SCAN). Between our thin slabs of one compound, the distance of the substrate's own lines from each other varies by up to about 0.4 eV (0.7 in SrTiO₃). No shift of a surface species from a free molecule was checked against measurements, and such a one also has the error of the face's vacuum level. The lines are for this coverage, and include the field of the species in the other cells. In three PBEsol tests outside metals, a quarter of the coverage moved a line by 0.14 to 0.37 eV, or 14 to 27% of the species' change to the vacuum level. A line also depends on its structure: bonds 0.02 Å shorter moved one molecule's Hf 4f by 0.22 eV.", "substrate": {"about": "Its own lines are of a hole on one atom near the clean slab's middle, which is only 5 Å under its outermost atoms, moved by their initial-state shifts to the mean of that element's atoms there.", "binding_energy_eV": {"Ga 2p3/2": {"r²SCAN": 1121.56, "HSE06": 1121.52, "PBEsol": 1121.49}, "N 1s": {"r²SCAN": 401.79, "HSE06": 401.79, "PBEsol": 402.08}}, "electronic_permittivity_in_the_slab's_middle_in_r²SCAN": 5.9, "change_of_the_vacuum_level_from_the_clean_face's_in_r²SCAN_eV": -0.11}, "lines": [{"line": "O 1s", "atom": "O1", "which_is": "O in C2H5O, bonded to C, and to Ga of the surface", "atoms_like_it_with_itself": 1, "bond_lengths_ang": {"C": [1.41], "surface Ga": [1.81]}, "height_over_the_clean_face's_outermost_heavy_atom_ang": 1.9, "binding_energy_eV": {"r²SCAN": 535.38, "HSE06": 535.29, "PBEsol": 535.54}, "shifts": [{"from": "free EtOH's O bonded to H and C", "eV": {"r²SCAN": -3.39, "HSE06": -3.47, "PBEsol": -3.29}, "initial-state_part_in_r²SCAN_eV": -0.74, "final-state_part_in_r²SCAN_eV": -2.65}], "in_r²SCAN": {"bader_charge_without_and_with_the_hole_e": [-1.22, -0.71], "species'_gain_of_bader_electrons_with_the_hole": 0.26, "correction_for_the_hole's_images_already_included_eV": 3.48}}, {"line": "C 1s", "atom": "C2", "which_is": "C in C2H5O, bonded to 2 H, O and C", "atoms_like_it_with_itself": 1, "bond_lengths_ang": {"H": [1.1, 1.1], "O": [1.41], "C": [1.53]}, "height_over_the_clean_face's_outermost_heavy_atom_ang": 2.6, "binding_energy_eV": {"r²SCAN": 290.54, "HSE06": 290.53, "PBEsol": 290.55}, "shifts": [{"from": "free EtOH's C bonded to 2 H, O and C", "eV": {"r²SCAN": -1.8, "HSE06": -1.85, "PBEsol": -1.8}, "initial-state_part_in_r²SCAN_eV": -0.14, "final-state_part_in_r²SCAN_eV": -1.66}], "in_r²SCAN": {"bader_charge_without_and_with_the_hole_e": [0.58, -0.54], "species'_gain_of_bader_electrons_with_the_hole": 0.18, "correction_for_the_hole's_images_already_included_eV": 3.66}}, {"line": "C 1s", "atom": "C3", "which_is": "C in C2H5O, bonded to 3 H and C", "atoms_like_it_with_itself": 1, "bond_lengths_ang": {"H": [1.09, 1.09, 1.11], "C": [1.53]}, "height_over_the_clean_face's_outermost_heavy_atom_ang": 2.5, "binding_energy_eV": {"r²SCAN": 289.42, "HSE06": 289.43, "PBEsol": 289.42}, "shifts": [{"from": "free EtOH's C bonded to 3 H and C", "eV": {"r²SCAN": -1.32, "HSE06": -1.32, "PBEsol": -1.35}, "initial-state_part_in_r²SCAN_eV": 0.52, "final-state_part_in_r²SCAN_eV": -1.84}], "in_r²SCAN": {"bader_charge_without_and_with_the_hole_e": [-0.04, -1.1], "species'_gain_of_bader_electrons_with_the_hole": 0.16, "correction_for_the_hole's_images_already_included_eV": 3.64}}, {"line": "Ga 2p3/2", "atom": "Ga4", "which_is": "surface Ga bonded to 3 N, and to O of the species", "atoms_like_it_with_itself": 1, "bond_lengths_ang": {"N": [1.94, 1.95, 1.96], "species O": [1.81]}, "height_over_the_clean_face's_outermost_heavy_atom_ang": 0.1, "binding_energy_eV": {"r²SCAN": 1121.74, "HSE06": 1121.73, "PBEsol": 1121.65}, "shifts": [{"from": "the substrate's own line", "eV": {"r²SCAN": 0.18, "HSE06": 0.21, "PBEsol": 0.16}, "initial-state_part_in_r²SCAN_eV": -0.2, "final-state_part_in_r²SCAN_eV": 0.38}], "in_r²SCAN": {"bader_charge_without_and_with_the_hole_e": [1.71, 2.05], "correction_for_the_hole's_images_already_included_eV": 3.17}}, {"line": "N 1s", "atom": "N5", "which_is": "surface N bonded to H and 3 Ga", "atoms_like_it_with_itself": 1, "bond_lengths_ang": {"H": [1.02], "Ga": [1.93, 1.93, 1.96]}, "height_over_the_clean_face's_outermost_heavy_atom_ang": 0.0, "binding_energy_eV": {"r²SCAN": 402.58, "HSE06": 402.58, "PBEsol": 402.77}, "shifts": [{"from": "the substrate's own line", "eV": {"r²SCAN": 0.79, "HSE06": 0.79, "PBEsol": 0.69}, "initial-state_part_in_r²SCAN_eV": 0.03, "final-state_part_in_r²SCAN_eV": 0.76}], "in_r²SCAN": {"bader_charge_without_and_with_the_hole_e": [-1.51, -1.33], "correction_for_the_hole's_images_already_included_eV": 3.12}}], "agreement_of_the_functionals": {"shifts_whose_sign_they_agree_on": 5, "shifts_whose_sign_they_disagree_on": 0, "their_mean_span": "0.09 eV, or 6% of the shifts' mean size"}, "clean_face's_top_atoms'_binding_energies_in_r²SCAN_eV": ["N bonded to 3 Ga, 0.0 Å deep: 400.98", "Ga bonded to 3 N, 0.3 Å deep: 1122.21", "Ga bonded to 4 N, 0.8 Å deep: 1121.22", "N bonded to 4 Ga, 0.9 Å deep: 402.21"], "structure": {"about": "In Å, with z along the outward normal. The atoms with lines are numbered, and the rest of the species and the slab's nearest atoms follow.", "cell_ang": [[10.845, 0.0, 0.0], [-4.937, 9.095, 0.0], [0.0, 0.0, 23.0]], "atoms": ["O1 0.00 0.00 0.00", "C2 -0.27 -1.17 0.73", "C3 -1.75 -1.57 0.69", "Ga4 -0.09 0.19 -1.79", "N5 -1.01 1.93 -1.90", "H -1.97 -2.11 -0.25", "H -2.39 -0.70 0.81", "H -1.99 -2.30 1.47", "H -0.01 -0.96 1.78", "H 0.35 -2.01 0.40", "H -1.13 2.14 -0.91", "Ga -2.74 1.70 -2.72", "Ga 0.12 3.26 -2.71", "N -1.17 -1.10 -2.76", "N 1.60 0.41 -2.74", "Ga -2.93 -1.16 -2.06", "N 7.35 6.49 -1.88", "N 4.57 4.97 -1.86", "Ga 5.65 6.29 -2.67", "N 0.37 2.69 -4.58", "N -2.40 1.19 -4.59", "Ga 8.45 7.82 -2.65", "N 7.21 3.43 -2.75", "N 10.00 4.95 -2.74", "N 1.77 3.45 -1.85", "N -3.80 0.43 -1.84", "Ga 2.62 1.86 -2.10", "N -3.96 -2.62 -2.72", "Ga -1.47 -0.52 -4.61", "Ga 1.29 0.98 -4.60", "Ga 8.20 4.93 -2.15", "Ga 2.87 4.76 -2.64"]}, "run_times": ["the ground state of a slab in VASP, in PBEsol and then r²SCAN and then HSE06, with its answer to a field (105 atoms): 1,516 s on 16 vCPUs (AMD EPYC).", "a core hole of a slab in VASP, in PBEsol and then r²SCAN and then HSE06, 5 runs (105 atoms): 1,113 to 1,666 s each on 16 vCPUs (AMD EPYC)."]}